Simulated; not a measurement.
{"formula": "CuH", "space_group": "P6_3mc", "property": "relaxed structure and ground state", "method": {"name": "LAK", "program": "VASP 6.6.1", "in_general": "The crystal is relaxed with density functional theory in VASP, a plane-wave PAW code, using LAK, a meta-GGA functional, with spin. DFT starts from a learned potential's guess (PET-MAD or PET-OMat) where that lies near the starting structure, and from the starting structure too where the guess goes far. A few collinear magnetic orders are tried wherever a moment survives, and the relaxation keeps the starting symmetry unless such an order lowers it. All this is at 0 K, for perfectly ordered crystals, without zero-point energy, spin–orbit coupling, a Hubbard U or long-range dispersion forces. VASP gives the energies, forces and stresses, and our own optimiser moves the atoms and the cell, with the stress corrected for the finite cutoff."}, "values": {"volume_Å3_per_atom": 8.4, "density_g_per_cm3": 6.38, "formation_energy_eV_per_atom": 0.091, "band_gap_eV": 0.86, "least_direct_gap_eV": 1.86, "magnetic_order": "none"}, "structure": {"cell": {"a": 2.89, "c": 4.648}, "sites": [["Cu", "2b", "1/3", "2/3", 0], ["H", "2b", "1/3", "2/3", 0.378]], "relaxed_in": "LAK", "starting_structure": "a measured one from the Crystallography Open Database", "before_relaxation": {"space_group": "P6_3mc", "cell": {"a": 2.893, "c": 4.614}, "sites": [["Cu", "2b", "1/3", "2/3", 0], ["H", "2b", "1/3", "2/3", 0.385]]}}, "measured": ["Measured at an unlisted temperature: a = 2.893 Å and c = 4.614 Å (Wyckoff, Crystal Structures, volume 1, 1963; COD 9008866). The relaxed volume is 0.5% larger. In the measured cell, the relaxed fractional coordinates put every atom within 0.02 Å of its measured place."], "notes_on_the_results": {"notes": ["Relaxed CuH: space group P6_3mc, 4 atoms in the primitive cell, 8.40 Å³ per atom, 6.38 g/cm³", "Neighbours: Cu has 4 H at 1.76 Å and 12 Cu (6 at 2.86 and 6 at 2.89 Å) [CuH₄ tetrahedron]. H has 4 Cu at 1.76 Å.", "Formation energy: 0.091 eV per atom, from fcc Cu (space group Fm-3m) and H₂ molecules.", "Magnetism: no moments survive from a start with parallel spins.", "Band gap (LAK): 0.86 eV, indirect, from a point near k = (0.24, 0.24, 0) to Γ. The least direct gap is 1.86 eV, at a point near k = (0.33, 0.32, 0). Here k is in the reciprocal axes of the conventional cell."]}, "run_times": {"this_calculation": ["VASP, LAK single point, 3 runs (4 atoms): from 45 s (196 k-points, spin-polarised, light settings) to 65 s (800 k-points) on 4 vCPUs (AMD EPYC), summing to 2.8 min.", "The learned potential PET-OMat, finite-difference Hessian to precondition DFT's relaxation (4 atoms): 9 s on 4 vCPUs (AMD EPYC).", "VASP, LAK relaxation (4 atoms, 405 k-points, 7 steps): 3.0 min on 4 vCPUs (AMD EPYC).", "VASP, LAK single point with band energies, 4 runs (4 atoms, 700 k-points): from 68 s (bands at 14 k-points) to 3.8 min (bands at 324 k-points) on 4 vCPUs (AMD EPYC), summing to 7.4 min.", "Together these used 53 vCPU-minutes."]}}